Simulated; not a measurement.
{"formula": "Sr3(AsO4)2", "space_group": "R-3m", "property": "orbital make-up of the electronic states", "method": {"name": "r²SCAN, with Löwdin's projections of the states", "program": "our DFT code", "known_error": "In our tests on 61 crystals, our DFT code and VASP agreed within 0.05 eV on a centre and 1 point on a share nine times in ten, but another choice of orbitals often changes a share by 10 to 60% of itself, and typically moves a centre by 0.1 eV, or by 0.3 for an early metal's d and 0.7 for a metal's p."}, "notes": ["Our DFT code projects the states on free atoms' orbitals, made orthogonal by Löwdin's method, and our own script averages over energy, so counts and shares are approximate.", "A shell's centre is the mean energy of the middle 80% of its filled states, over all its element's atoms, and its marks are the means around their 10% and 90% points. Its count includes its share of the bonds, so a formally empty shell has one too.", "What a shell has below the lowest energy that is counted, as in the 2s bands of N, O and F, is left out, so its count can be short.", "Energies are from the valence-band top, and states are counted down to −12 eV, or −17 for As 4s. A shell may have gaps between its marks, so its centre is a mean and needn't be a level. Weight in a distant band can pull a mark far out, and the centre too.", "The shares of the highest filled and the lowest empty state are means over any states that are degenerate with them. Those within 0.3 eV can differ, since a flatter band nearby can outweigh that state.", "The empty d shell of Sr is projected on for the shares, and not for the counts.", "The d shell of Sr is wide enough to take in part of the neighbours' states, so its weight in the filled states can be too high.", "The remaining notes are on the crystal's structure and ground state.", "The gap in r²SCAN is typically 20 to 30% too narrow, by our tests."], "caution": "Some of these results are doubtful; see the notes after them.", "structure": {"cell": {"a": 5.588, "c": 20.064}, "sites": [["Sr", "3a", 0, 0, 0], ["Sr", "6c", 0, 0, 0.2033], ["As", "6c", 0, 0, 0.4062], ["O", "6c", 0, 0, 0.3226], ["O", "18h", 0.1649, 0.8351, 0.5656]], "relaxed_in": "r²SCAN", "starting_structure": "a calculated one from the Materials Project"}, "values": {"filled_shells": {"As 4s": {"electrons_per_atom": 0.5, "centre_eV": -7.47, "lower_mark_eV": -8.1, "upper_mark_eV": -7.3}, "As 4p": {"electrons_per_atom": 1.2, "centre_eV": -4.05, "lower_mark_eV": -4.6, "upper_mark_eV": -3.1}, "O 2p": {"electrons_per_atom": 5.1, "centre_eV": -1.74, "lower_mark_eV": -4.7, "upper_mark_eV": -0.3}}, "shares_within_0.3_eV_of_the_valence_band_top_percent": {"O 2p": 97, "Sr 4d": 1, "the rest": 1}, "shares_within_0.3_eV_of_the_conduction_band_bottom_percent": {"O 2p": 18, "As 4s": 15, "Sr 4d": 1, "the rest": 66}, "shares_of_the_highest_filled_state_percent": {"O 2p": 99, "the rest": 1}, "shares_of_the_lowest_empty_state_percent": {"O 2p": 15, "As 4s": 14, "Sr 4d": 1, "the rest": 70}}, "ground_state": {"method": "r²SCAN", "program": "our DFT code", "energy_above_hull_meV_per_atom": 0, "magnetic_order": "none"}, "notes_on_the_results": {"notes": ["The rest of the states lies in shells that aren't named, such as most elements' outer s, or in no orbital, as between the atoms. At the conduction-band bottom it is so large that the named shells are a poor description. Most metals' empty p shells aren't projected on, so their neighbours' counts and shares take in part of that weight.", "The remaining notes are on the crystal's structure and ground state.", "Learned potentials relaxed some other structures of this formula and put them higher, and DFT didn't calculate them, so one may still be lower."]}, "run_times": {"this_property": ["Our DFT code, r²SCAN single point with density of states, 2 runs (13 atoms, 6×6×6 k-mesh, 12×12×12 k-mesh for the density of states): 18 to 24 s each on 16 vCPUs.", "Of these, the runs added for the analysis of the shells (methods run: r²SCAN) used 6.4 vCPU-minutes.", "Of these, the runs added for the analysis of the band edges (methods run: r²SCAN) used 4.8 vCPU-minutes.", "A calculation may also rest on runs that weren't added for it."]}}